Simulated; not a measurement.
{"formula": "NaCoF3", "space_group": "Pnma", "property": "dielectric response", "method": {"name": "r²SCAN+U (U = 2.3 eV on Co) finite displacements for the vibrations and the Born charges, by forces and Berry phases, and HSE06 perturbation theory for the electronic permittivity, at 0 K, in its magnetic order", "program": "dft", "known_error": "In our tests of this method on magnetic insulators in which HSE06 gave a value, most of them with a U, the electronic permittivity was typically 5% from the measured one (12 crystals, whose mean errors reached 10%), and the static one typically 7% (15, many measured at room temperature, whose mean errors reached 21%)."}, "notes": ["Perturbation theory here doesn't take r²SCAN with spin, so the electronic permittivity is HSE06's, on the same structure.", "The indices and the reflectance, at normal incidence, hold well below the gap and above the vibrations, and the polarisability is by Clausius and Mossotti's relation. A single permittivity is a mean over directions, and the single index and the reflectance follow from the mean electronic permittivity. The principal indices are listed lowest first, and the birefringence is their spread.", "Tensors have x along a and y in the plane of a and b, and a Born tensor is that of the atom at its site's listed position, with a row for each direction of the field. An element's sites are numbered in the structure's order.", "The listed frequencies are harmonic, at Γ and transverse, with each degenerate set given once. Stability away from Γ wasn't calculated.", "The remaining notes are on the crystal's structure and ground state.", "In our tests on five chlorides and bromides, the gap in r²SCAN with a U was up to 1.5 eV too narrow. We have tested no fluoride, whose gap may be several eV too narrow.", "r²SCAN+U can choose the wrong magnetic order, or give one to a crystal that really has none."], "structure": {"cell": {"a": 5.612, "b": 7.722, "c": 5.406}, "sites": [["Na", "4c", 0.0615, 0.25, 0.4858], ["Co", "4a", 0, 0, 0], ["F", "4c", 0.4549, 0.25, 0.6135], ["F", "8d", 0.1971, 0.5568, 0.6931]], "relaxed_in": "r²SCAN+U (U = 2.3 eV on Co)", "starting_structure": "a measured one from the Crystallography Open Database"}, "values": {"static_permittivity": 7.52, "electronic_permittivity": 2.18, "ionic_permittivity": 5.35, "refractive_index": 1.48, "principal_refractive_indices": [1.474, 1.475, 1.478], "birefringence": 0.004, "reflectance_below_the_gap": 0.037, "electronic_polarisability_Å3_per_formula_unit": 3.94, "static_permittivity_tensor": [[5.76, 0, 0], [0, 10.8, 0], [0, 0, 6.01]], "electronic_permittivity_tensor": [[2.19, 0, 0], [0, 2.17, 0], [0, 0, 2.18]], "born_charges_e": [{"site": "Na", "mean": 1.08, "tensor": [[1.08, 0, 0.03], [0, 1.09, 0], [0.01, 0, 1.08]]}, {"site": "Co", "mean": 2.19, "tensor": [[2.17, -0.02, -0.09], [-0.05, 2.2, -0.07], [0.08, 0.16, 2.19]]}, {"site": "F1", "mean": -1.08, "tensor": [[-0.74, 0, -0.01], [0, -1.64, 0], [0.03, 0, -0.87]]}, {"site": "F2", "mean": -1.09, "tensor": [[-1.26, 0.03, 0.43], [0.04, -0.82, 0], [0.43, 0, -1.2]]}], "infrared_active_frequencies_cm-1": [80, 125, 132, 139, 154, 168, 189, 201, 207, 212, 220, 231, 250, 260, 270, 284, 287, 312, 325, 327, 360, 407, 416, 423, 424], "permittivity_that_each_adds": [1.52, 0.27, 0.0, 0.56, 0.42, 0.08, 0.01, 0.12, 0.01, 0.18, 0.15, 0.15, 0.02, 0.37, 0.14, 0.0, 0.22, 0.36, 0.0, 0.0, 0.02, 0.08, 0.3, 0.16, 0.21], "other_optical_frequencies_cm-1": [75, 103, 114, 117, 132, 140, 141, 143, 158, 159, 167, 190, 200, 212, 221, 227, 227, 235, 260, 275, 284, 289, 297, 302, 304, 312, 313, 404, 424, 455, 480, 503], "highest_polar_longitudinal_frequency_cm-1": 524}, "measured": ["Measured: refractive index 1.455 (at 589 nm)."], "ground_state": {"method": "r²SCAN+U", "program": "dft", "energy_above_hull_meV_per_atom": 0, "magnetic_order": "antiferromagnetic"}, "notes_on_the_results": {"notes": ["Of the 5.35 that the ions add to the mean permittivity, 1.52 comes from the vibration at 80 cm⁻¹ (kinetic energy 54% F, 29% Co and 17% Na) and 0.56 from that at 139 cm⁻¹ (43% Na, 43% Co and 15% F). The polar vibrations' mean frequency, weighted by what each adds and taken over inverse squares, is 127 cm⁻¹.", "The lowest optical vibration's kinetic energy is 48% F, 35% Co and 17% Na, and the highest one's 100% F.", "The structure's symmetry forbids piezoelectricity.", "For comparison, the crystal was relaxed again and calculated wholly in PBEsol, with a U of 3.32 eV on Co. Its volume there is 0.2% larger. Its gap on the k-mesh is then 3.24 eV. That gives a mean electronic permittivity of 2.46 and a static one of 7.41, with the lowest vibration at 83 cm⁻¹. That relaxation, and any run in PBEsol with phonons or Berry phases, count in this record's times, but not in its values."]}, "run_times": {"this_property": ["r²SCAN+U finite-difference Γ-point phonons with their ground state (20 atoms, 36 k-points, spin-polarised): 36 min on 16 vCPUs (AMD EPYC).", "r²SCAN+U single point with Berry-phase polarisation, 18 runs (20 atoms, 60 k-points, spin-polarised): 11 to 27 s each on 16 vCPUs (AMD EPYC), summing to 6.4 min.", "HSE06 single point (20 atoms, 18 k-points, spin-polarised): 5.0 min on 16 vCPUs (AMD EPYC).", "HSE06 DFPT permittivity and Born charges with their ground state (20 atoms, 18 k-points, further k-points of its own for the field's response, spin-polarised): 6.2 min on 16 vCPUs (AMD EPYC).", "PBEsol+U single point, 4 runs (20 atoms, spin-polarised): from 8 s (24 k-points, light settings) to 13 s (36 k-points) on 4 vCPUs (AMD EPYC), summing to 41 s.", "PBEsol+U single point (20 atoms, 180 k-points, spin-polarised): 21 s on 16 vCPUs (AMD EPYC).", "PBEsol+U search for the lowest filling of the orbitals, 2 runs (20 atoms, 18 k-points, spin-polarised, light settings): 10 s to 3.2 min each on 4 vCPUs (AMD EPYC).", "PBEsol+U relaxation (20 atoms, 36 k-points, spin-polarised, 6 steps): 12 s on 16 vCPUs (AMD EPYC).", "PBEsol+U single point with band energies, 2 runs (20 atoms, 180 k-points, spin-polarised): 14 s (bands at 10 k-points) and 23 s (bands at 101 k-points) on 16 vCPUs (AMD EPYC).", "PBEsol+U DFPT Γ-point phonons, permittivity and Born charges with their ground state (20 atoms, 36 k-points, spin-polarised): 8.3 min on 16 vCPUs (AMD EPYC).", "Together these used 17 vCPU-hours."]}}